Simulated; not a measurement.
{"property": "capture of carriers at a defect's level", "host": "Hf₀.₅Zr₀.₅O₂ in hafnia's polar orthorhombic form, with Hf and Zr in alternate (001) planes", "formula": "HfZrO4", "space_group": "Pc", "defect": "F on a site of O next to Sr on a site of Hf", "symbol": "F_O–Sr_Hf", "level": "(+2/+1)", "lies_on": "site 1 of O's 4 kinds (1 Hf and 2 Zr at a mean 2.11 Å in the crystal)", "series": ["Capture at the levels of F_O–Sr_Hf in Hf₀.₅Zr₀.₅O₂ in hafnia's polar orthorhombic form, with Hf and Zr in alternate (001) planes", "Capture at the (+2/+1) level of F_O in Hf₀.₅Zr₀.₅O₂ in hafnia's polar orthorhombic form, with Hf and Zr in alternate (001) planes, alone and with a neighbouring defect", "Capture at the (+2/+1) level of Sr_Hf in Hf₀.₅Zr₀.₅O₂ in hafnia's polar orthorhombic form, with Hf and Zr in alternate (001) planes, alone and with a neighbouring defect"], "method": "Every value is calculated by DFT, and not measured, in our plane-wave PAW DFT code. Each is under its method's name: the screened hybrid HSE06; DD-r²SCAN, which is r²SCAN with a share of 1/ε∞ = 0.205 of unscreened exact exchange; the middle-range hybrid HISS; or plain r²SCAN, whose gap is too narrow. The cell has 144 sites, on r²SCAN's lattice, with one mean-value k-point and smooth cutoffs centred on 510 eV (HSE06 and HISS) and 570 eV (DD-r²SCAN and r²SCAN). Each charge's start came from a search of many sites, shapes and spins in r²SCAN and HSE06, on an earlier build. HSE06 relaxed those starts. To find two states that a downhill path joins, one charge's structure is then given the other charge and relaxed. Each method relaxed both states at those spins, and followed each along the line through the minima, with closed shells kept unpolarised. Lower electronic states were searched for at both minima's structures, and not at the other points. The points take a looser SCF tolerance than the default, which moved a test's energy by under 0.2 meV. Where the carrier leaves its orbital on the defect, the difference of the two curves is extended as a straight line. Levels have Kumagai and Oba's correction (Phys. Rev. B 89, 195205), and count from that method's own band edges. The ions beyond the cell are added, as a second vibration that a point charge displaces, to the relaxation energies, Huang–Rhys factors, light, barriers and cross-sections. Cross-sections follow Alkauskas, Yan and Van de Walle (Phys. Rev. B 90, 075202), on each method's anharmonic curves. All take HSE06's electron–phonon coupling with the bands within 26 meV of the edge, uncorrected for the cell's charge, and a point charge's Sommerfeld factor at HSE06's harmonic mean mass. That analysis is by our own code. There is no spin–orbit coupling, dispersion term, vibrational entropy or narrowing of the gap by vibrations.", "lab_check": {"result": "This kind missed most of the marks that were set before it was compared with measurements. Only its levels passed. The figures are HSE06's, mostly for Si, Ge and GaN, and no gate oxide or silicon nitride was checked.", "levels": "Passed in HSE06 and DD-r²SCAN, and missed in the other two. 55 of 57 were found, and missed by 0.13 eV on average (10% of the gap), and by up to 0.67. DD-r²SCAN's missed by 0.13, HISS's by 0.18 and r²SCAN's by 0.28. Differences within a host missed by 0.14 eV, which is 90% of their mean size, though those over 0.2 eV had the right sign in 93% of pairs. The only three in oxides (Ga₂O₃ and ZnO) were all about 0.4 eV too shallow (34 to 71% of their depth). HSE06's gaps of GaN and AlN are 8% too narrow, and the other hybrids' 5 to 16% too wide. Oxides' gaps may be further off.", "relaxation_energies": "Missed. 20 were too large by 0.17 eV on average (53% of the measured mean), as an offset and not a factor, and the other hybrids' were larger still. In GaN about 0.07 eV of that comes from how the measured ones are defined. Changes within a host were good to 28%, and those over 0.1 eV had the right sign in 96% of pairs. Ten phonon energies were 37% too low, largely as they leave out the ions beyond the cell.", "light": "Missed. All 16 energies were too low, by 0.45 eV on average (17%; DD-r²SCAN's missed by 12% and HISS's by 11%) and by up to 1.3 in ZnO, though changes over 0.2 eV within a host all had the right sign. Ten widths in GaN were within 11% on average, but their order was unreliable.", "cross_sections": "Missed badly. 30 of 44 got a value. The 16 that release under three times their relaxation energy were off by a median factor of 10, and by up to 10⁵. The other 14 were off by a median factor of about 6,000, and by up to 10¹⁰ or more, nearly all too low, as were all 7 at attractive centres.", "barriers": "Missed. The cross-sections' own had a value for only 11, which missed by 0.02 eV on average, or as much as their size. Of the 16 classical barriers on the curves, 8 were under 0.1 eV, and the rest were 0.12 to 2.3 eV. So a high barrier or a small cross-section here doesn't show that the real capture is slow."}, "known_error": "A random sample, of 69 levels of 25 defects, was repeated in HSE06 in a cell about twice as large, at one k-point. In gaps over 2 eV the levels moved by 0.3% of the gap on average, the relaxation energies by 1.5% of their mean and the barriers by 5% of theirs. In narrower gaps those were 1.3%, 7% and 27%, the last mostly in a few cases. Cross-sections typically moved under twofold, but at worst by over 10⁵ (in Ge). By the later, fuller set of those repeats, about one in nine distances between the minima, and one in seven Huang–Rhys factors, moved by 10% or more. Searching 26 crossings in all coordinates changed their barriers by about 20% of their mean, and lowered 5 by over 0.1 eV. In a small cell, VASP's HSE06 repeated 172 sums of the two relaxation energies to 0.3% of their mean in the wider gaps, and to 0.5% in the narrower. In one more it ended in another electronic state, and was 55% higher. A barrier that rests on an extended curve is rough. Searching 61 defects again, with three times the random moves, found a lower state at 7 of their 183 stable charges (4%).", "definitions": "Q is the mass-weighted distance along the straight line from the higher charge's minimum (x = 0) to the lower's (x = 1). A charge's relaxation energy is its energy at the other's structure above its own minimum. Its phonon energy is from the cell's curvature along Q about that minimum, and its Huang–Rhys factor counts the phonons in its relaxation. A barrier on the curves is the least classical energy at which the two states meet, with the carrier at its band's edge. Tunnelling or a crossing off the line can make a real activation energy far lower, and a repulsive centre's field adds to it. Marcus's is (released − λ)²/4λ, for the mean relaxation energy λ, where the two are within twofold. A capture is inverted if it releases more than the final charge's relaxation energy. Light's energies are vertical ones, between the level and that band's edge. They're given where they lie in the gap and both charges keep the carrier on the defect, and don't show that it glows. A width is at half height, for a Gaussian. It takes one vibration along the line for all those in the cell, and so is narrower than they would give wherever soft and stiff ones both take part. A cross-section is for direct capture by many phonons alone, into one final structure, and is the coefficient over √(3kT/m), with the density-of-states mass. It leaves out capture through excited or hydrogen-like states, other vibrations, Auger capture and light, so a real one can be far larger. The carrier is taken to be in its band, though many oxides trap holes by themselves. A host's atom between the sites, with an empty site beside it, has sometimes just swung aside by about 1 Å, with its bonds whole. A small v is a vacancy.", "notes_with_values_in_HSE06_unless_they_name_another_method": ["In this host HSE06 traps a hole with no defect, about 0.35 eV from its band's edge. So a defect binds one only by as much as its level is deeper than that.", "Some of these results are doubtful; see the notes after them."], "band_gap_eV": {"HSE06": 5.62, "DD-r²SCAN": 6.33, "HISS": 6.49, "r²SCAN": 4.47}, "level_above_valence_band_eV": {"HSE06": 0.58, "DD-r²SCAN": 0.94, "HISS": 1.0, "r²SCAN": -0.01}, "distance_between_the_minima_u½Å": {"HSE06": 3.42, "DD-r²SCAN": 3.46, "HISS": 3.55, "r²SCAN": 3.07}, "longest_move_of_an_atom_Å": {"HSE06": 0.3, "DD-r²SCAN": 0.28, "HISS": 0.23, "r²SCAN": 0.25}, "part_of_each_relaxation_energy_from_ions_beyond_the_cell_eV": 0.29, "states": [{"charge": 2, "net_spin_μB": 1, "structure_in_HSE06": "One Sr lies on a 7-fold site of Hf, with 7 O at 2.35 to 2.91 Å and 1 F at 2.41 Å. One F lies on a 3-fold site of O, with 2 Zr at 2.11 to 2.19 Å, 1 Sr at 2.41 Å and 4 O at 2.57 to 2.62 Å. Those two atoms are 2.41 Å apart. Of the host's other atoms, these have drawn together: O–O from 2.54 to 1.45 Å and Hf–O from 3.28 to 2.28 Å.", "relaxation_is_a_rough_one_from_an_extended_curve_in": "HSE06, DD-r²SCAN and r²SCAN", "relaxation_energy_eV": {"HSE06": 1.12, "DD-r²SCAN": 1.21, "HISS": 1.33, "r²SCAN": 1.07}, "phonon_energy_meV": {"HSE06": 27, "DD-r²SCAN": 27, "HISS": 27, "r²SCAN": 24}, "Huang_Rhys_factor": {"HSE06": 34.0, "DD-r²SCAN": 38.0, "HISS": 42.0, "r²SCAN": 36.0}}, {"charge": 1, "net_spin_μB": 0, "structure_in_HSE06": "One Sr lies on a 7-fold site of Hf, with 7 O at 2.33 to 2.84 Å and 1 F at 2.43 Å. One F lies 0.30 Å from a 3-fold site of O, with 2 Zr at 2.11 to 2.18 Å, 1 Sr at 2.43 Å and 4 O at 2.56 to 2.62 Å. Those two atoms are 2.43 Å apart. Of the host's other atoms, these have drawn together: O–O from 2.54 to 1.45 Å and Hf–O from 3.28 to 2.28 Å.", "relaxation_energy_eV": {"HSE06": 1.52, "DD-r²SCAN": 1.5, "HISS": 1.5, "r²SCAN": 1.22}, "phonon_energy_meV": {"HSE06": 29, "DD-r²SCAN": 29, "HISS": 29, "r²SCAN": 28}, "Huang_Rhys_factor": {"HSE06": 47.0, "DD-r²SCAN": 46.0, "HISS": 46.0, "r²SCAN": 37.0}}], "electron_capture": {"reaction": "F_O–Sr_Hf(+2) + e⁻ → F_O–Sr_Hf(+1)", "centre": "attractive", "energy_released_eV": {"HSE06": 5.04, "DD-r²SCAN": 5.39, "HISS": 5.49, "r²SCAN": 4.48}, "barrier_rests_on_an_extended_curve_in": "DD-r²SCAN and r²SCAN", "barrier_on_the_curves_eV": {"HISS": "over 2.5"}, "Marcus's_barrier_eV": {"HSE06": "over 2.5", "DD-r²SCAN": "over 2.5", "HISS": "over 2.5", "r²SCAN": 2.43}, "emitted_light_eV": {"HSE06": 3.52, "DD-r²SCAN": 3.89, "HISS": 3.99, "r²SCAN": 3.25}, "its_width_at_0_K_eV": {"HSE06": 0.61, "DD-r²SCAN": 0.59, "HISS": 0.57, "r²SCAN": 0.57}, "doubts_on_the_cross_section": "In HSE06 the capture releases over three times its relaxation energy, where one vibration gives far too little, and other routes usually take over. An attractive centre often captures much faster through its hydrogen-like states.", "direct_multiphonon_cross_section_at_300_K_cm²": {"HSE06": "under 1e-24", "DD-r²SCAN": "under 1e-24", "HISS": "under 1e-24", "r²SCAN": "under 1e-24"}, "in_HSE06": {"coupling_eV_per_u½Å": 0.0093, "coupling_taken_at": "F_O–Sr_Hf(+2)", "Sommerfeld_factor_at_300_K": 18.0}}, "hole_capture": {"reaction": "F_O–Sr_Hf(+1) + h⁺ → F_O–Sr_Hf(+2)", "centre": "repulsive", "energy_released_eV": {"HSE06": 0.58, "DD-r²SCAN": 0.94, "HISS": 1.0, "r²SCAN": -0.01}, "barrier_rests_on_an_extended_curve_in": "HSE06, DD-r²SCAN and r²SCAN", "barrier_on_the_curves_eV": {"HSE06": 0.08, "DD-r²SCAN": 0.02, "HISS": 0.03}, "Marcus's_barrier_eV": {"HSE06": 0.11, "DD-r²SCAN": 0.03, "HISS": 0.03, "r²SCAN": 0.29}, "absorbed_light_that_frees_the_carrier_eV": {"HSE06": 2.1, "DD-r²SCAN": 2.44, "HISS": 2.51, "r²SCAN": 1.21}, "direct_multiphonon_cross_section_at_300_K_cm²": {"HSE06": 5.3e-17, "DD-r²SCAN": 6e-16, "HISS": 4.6e-16, "r²SCAN": 1.5e-20}, "its_range_among_the_hybrids_in_decades": 1.1, "in_HSE06": {"coupling_eV_per_u½Å": 0.042, "coupling_taken_at": "F_O–Sr_Hf(+2)", "Sommerfeld_factor_at_300_K": 0.016, "coefficient_at_300_K_cm³_per_s": 3.9e-10, "cross_section_cm²": {"150 K": 5.9e-18, "450 K": 1.5e-16}, "its_activation_energy_near_300_K_eV": 0.07}}, "agreement_between_methods": {"the_level_lies": {"in the gap's lower half": "HSE06, DD-r²SCAN and HISS", "outside the gap": "r²SCAN"}, "the_lower_barrier_on_the_curves_is": {"the hole's": "HSE06, DD-r²SCAN, HISS and r²SCAN"}, "the_electron's_capture_is": {"inverted": "HSE06, DD-r²SCAN, HISS and r²SCAN"}, "the_hole's_capture_is": {"not inverted": "HSE06, DD-r²SCAN, HISS and r²SCAN"}, "range_of_λ_among_the_hybrids_as_percent_of_its_mean": 7}, "atoms_in_HSE06": {"orbital_that_takes_the_carrier": "By Löwdin's projections at x = 0.5 and one k-point, which can make like atoms differ, it has 46% on O13 (mostly p) and 32% on O4 (mostly p), and 11% on the half of the atoms that is furthest from the defect.", "bonds_and_near_distances_that_change_most_Å_from_+2_to_+1": ["O4–O13 2.29 → 2.69", "O11–Sr1 3.241 → 3.394", "O4–Sr1 2.484 → 2.351", "Zr4–O13 2.277 → 2.145", "O12–Hf1 2.139 → 2.236", "O13–Hf2 2.136 → 2.043", "Zr3–O14 2.193 → 2.285"], "columns": "atom | place at x = 0, in Å from the defect's middle | move to x = 1, in Å | moments at x = 0 and 1, in μB | Bader charges likewise", "nearest_atoms": ["Sr1 | -0.35 -0.44 -1.07 | -0.06 0.00 0.03 | 0.02 0.00 | 1.64 1.63", "F1 | 0.35 0.44 1.07 | -0.01 -0.02 0.03 | 0.00 0.00 | -0.82 -0.82", "Zr1 | -0.67 2.20 1.64 | 0.01 0.00 -0.01 | 0.00 0.00 | 2.76 2.75", "Zr2 | 2.15 -0.69 1.60 | 0.00 -0.01 0.00 | 0.00 0.00 | 2.75 2.75", "O1 | -1.72 -1.74 0.34 | -0.02 -0.02 0.03 | 0.00 0.00 | -1.36 -1.36", "O2 | -1.93 -1.75 -2.36 | -0.02 -0.02 0.00 | 0.00 0.00 | -1.37 -1.38", "O3 | 0.95 -2.09 -2.34 | -0.03 -0.02 0.01 | 0.00 0.00 | -1.38 -1.38", "O4 | 1.85 0.45 -1.79 | -0.28 0.06 -0.08 | 0.39 0.00 | -1.13 -1.37", "O5 | 1.06 -1.97 0.35 | -0.01 -0.01 0.01 | 0.00 0.00 | -1.37 -1.37", "O6 | -2.15 0.92 0.77 | 0.01 0.00 -0.01 | 0.00 0.00 | -1.38 -1.38", "O7 | 2.88 1.05 0.82 | 0.00 -0.04 -0.04 | 0.00 0.00 | -1.36 -1.37", "O8 | 1.51 0.34 3.41 | 0.01 0.00 0.01 | 0.00 0.00 | -1.37 -1.37", "O9 | -1.48 1.87 -1.81 | 0.00 0.01 0.00 | 0.00 0.00 | -0.75 -0.75", "O10 | 0.96 3.02 0.31 | 0.01 -0.03 -0.03 | 0.00 0.00 | -1.39 -1.40", "O11 | 0.30 0.32 -4.15 | -0.02 0.03 -0.11 | 0.01 0.00 | -1.36 -1.36", "Hf1 | 2.41 2.19 -0.96 | 0.02 -0.13 -0.07 | -0.01 0.00 | 2.76 2.76", "Zr3 | 2.14 -0.70 -3.57 | -0.06 0.05 0.06 | 0.00 0.00 | 2.75 2.75", "O12 | 3.65 3.43 0.27 | -0.01 -0.01 0.00 | 0.00 0.00 | -1.39 -1.39", "O13 | 4.07 0.99 -1.71 | 0.12 0.07 0.00 | 0.52 0.00 | -1.05 -1.38", "Hf2 | 5.07 -0.75 -0.98 | -0.03 0.10 -0.02 | 0.00 0.00 | 2.79 2.79", "O14 | 3.67 -1.67 -4.81 | 0.00 0.01 0.01 | 0.00 0.00 | -1.38 -1.38", "Zr4 | 4.71 2.07 -3.61 | 0.00 -0.03 0.07 | 0.00 0.00 | 2.74 2.75", "O15 | 6.71 0.36 -1.75 | 0.08 -0.01 0.00 | 0.03 0.00 | -1.37 -1.38"]}, "curves_in_HSE06": {"columns": "x | Q in u½Å | the cell's energy in eV above its own minimum, of F_O–Sr_Hf(+2) | of F_O–Sr_Hf(+1). Brackets mark a point that the curve leaves out, as one charge's electrons are changing their state there or before it, and a dash one that wasn't obtained.", "points": ["-1.39 | -4.75 | 2.632 | (7.846)", "-1.06 | -3.63 | 1.428 | 5.792", "-0.72 | -2.48 | 0.625 | 3.939", "-0.38 | -1.31 | 0.162 | 2.442", "0.00 | 0.00 | 0.000 | 1.235", "0.25 | 0.86 | 0.061 | 0.680", "0.50 | 1.71 | 0.232 | 0.296", "0.75 | 2.57 | 0.484 | 0.073", "1.00 | 3.42 | (0.741) | 0.000", "1.35 | 4.61 | (0.862) | 0.134", "1.73 | 5.93 | – | 0.595", "2.13 | 7.29 | – | 1.398", "2.55 | 8.71 | – | 2.601"]}, "host_crystal": {"primitive_cell_Å": ["0.0000 5.0511 0.0000", "-0.0077 0.0000 5.0781", "5.2654 0.0000 -0.0080"], "supercell_matrix": [[-2, 1, -1], [1, -2, -1], [-1, -2, 1]], "nearest_image_Å": 12.5, "means_over_directions_in_r²SCAN": {"optical_permittivity": 4.88, "static_permittivity": 23.6, "mean_longitudinal_optical_phonon_meV": 83}, "masses_of_one_band_and_valley_in_HSE06": {"electron": {"density_of_states": 1.8, "harmonic_mean": 1.8}, "hole": {"density_of_states": 2.5, "harmonic_mean": 1.7}}}, "notes_on_the_results": {"notes_with_values_in_HSE06_unless_they_name_another_method": ["In r²SCAN the level lies outside the gap, so one of the two charges would give up its carrier to a band.", "With no defect, this host traps two holes in HSE06 as an O–O bond, and this level is little deeper than that, if at all. "]}, "run_times": ["HSE06 relaxation and search for lower electronic states in our DFT code, 3 runs (144 atoms): 27 to 53 s each on one H100.", "HSE06 in our DFT code: both charges' relaxations, the points of both curves, and the searches for lower electronic states (144 atoms): 211 s on one H100.", "HSE06 relaxation of the perfect supercell, and band edges in the primitive cell, in our DFT code (144 atoms): 24 s on one H200.", "HSE06 electron–phonon couplings with the band edges in our DFT code (144 atoms): 98 s on one H100.", "DD-r²SCAN in our DFT code: both charges' relaxations, the points of both curves, and the searches for lower electronic states (144 atoms): 381 s on one H100.", "DD-r²SCAN relaxation of the perfect supercell, and band edges in the primitive cell, in our DFT code (144 atoms): 31 s on one H200.", "HISS in our DFT code: both charges' relaxations, the points of both curves, and the searches for lower electronic states (144 atoms): 307 s on one H100.", "HISS relaxation of the perfect supercell, and band edges in the primitive cell, in our DFT code (144 atoms): 34 s on one H200.", "r²SCAN in our DFT code: both charges' relaxations, the points of both curves, and the searches for lower electronic states (144 atoms): 933 s on 32 vCPUs (Intel Xeon 6975P-C).", "r²SCAN relaxation of the perfect supercell, and band edges in the primitive cell, in our DFT code (144 atoms): 30 s on 32 vCPUs (AMD EPYC)."]}